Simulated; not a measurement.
{"formula": "LiCe2Br6", "space_group": "C2/m", "property": "orbital make-up of the electronic states", "method": {"name": "r²SCAN+rVV10, with Löwdin's projections of the states", "program": "our DFT code", "known_error": "In our tests on 61 crystals, our DFT code and VASP agreed within 0.05 eV on a centre and 1 point on a share nine times in ten, but another choice of orbitals often changes a share by 10 to 60% of itself, and typically moves a centre by 0.1 eV, or by 0.3 for an early metal's d and 0.7 for a metal's p."}, "notes": ["Our DFT code projects the states on free atoms' orbitals, made orthogonal by Löwdin's method, and our own script averages over energy, so counts and shares are approximate.", "A shell's centre is the mean energy of the middle 80% of its filled states, over all its element's atoms, and its marks are the means around their 10% and 90% points. Its count includes its share of the bonds, so a formally empty shell has one too.", "Energies are from the valence-band top, and states are counted down to −12 eV, or −17 for Ce 5d and Br 4p. A shell may have gaps between its marks, so its centre is a mean and needn't be a level. Weight in a distant band can pull a mark far out, and the centre too.", "The shares of the highest filled and the lowest empty state are means over any states that are degenerate with them. Those within 0.3 eV can differ, since a flatter band nearby can outweigh that state.", "The rest of the states lies in shells that aren't named, such as most elements' outer s, or in no orbital, as between the atoms. Most metals' empty p shells aren't projected on, so their neighbours' counts and shares take in part of that weight.", "The d shell of Ce is wide enough to take in part of the neighbours' states, so its weight in the filled states can be too high.", "These states are calculated without spin–orbit coupling, which would split Br 4p and Ce 4f.", "The remaining notes are on the crystal's structure and ground state.", "r²SCAN leaves the 4f electron of trivalent Ce at the Fermi level, which can make an insulator a metal. A partly filled 4f shell has several states in r²SCAN, and a calculation can end in one that is up to 0.1 eV per atom above the lowest.", "Beside the open 4f shell of trivalent Ce, Eu or Yb, the gap in r²SCAN+rVV10 usually opens at the 4f levels, and was 4 to 8 times too narrow in our tests on five oxides.", "r²SCAN+rVV10 can choose the wrong magnetic order, or give one to a crystal that really has none."], "caution": "The crystal's structure or ground state is in some doubt; see the notes after the results.", "values": {"filled_shells": {"Ce 5d": {"electrons_per_atom": 1.5, "centre_eV": null, "lower_mark_eV": null, "upper_mark_eV": -1.9}, "Ce 4f": {"electrons_per_atom": 1.4, "centre_eV": -0.39, "lower_mark_eV": -2.0, "upper_mark_eV": 0.0}, "Br 4p": {"electrons_per_atom": 5.4, "centre_eV": -4.86, "lower_mark_eV": -6.0, "upper_mark_eV": -3.9}}, "shares_within_0.3_eV_of_the_valence_band_top_percent": {"Ce 4f": 71, "Ce 5d": 24, "Br 4p": 3, "the rest": 2}, "shares_within_0.3_eV_of_the_conduction_band_bottom_percent": {"Ce 4f": 80, "Ce 5d": 14, "Br 4p": 3, "the rest": 3}, "shares_of_the_highest_filled_state_percent": {"Ce 4f": 89, "Ce 5d": 9, "Br 4p": 1, "the rest": 1}, "shares_of_the_lowest_empty_state_percent": {"Ce 4f": 92, "Ce 5d": 5, "Br 4p": 1, "the rest": 2}, "other_spins_edge_below_the_valence_band_top_eV": 3.45, "other_spins_edge_above_the_conduction_band_bottom_eV": 0.21, "top_and_bottom_have_opposite_spins": false}, "structure": {"cell": {"a": 12.808, "b": 4.006, "c": 11.554, "beta": 110.7}, "sites": [["Li", "2a", 0, 0, 0], ["Ce", "4i", 0.3144, 0, 0.7024], ["Br", "4i", -0.0066, 0, 0.2367], ["Br", "4i", 0.207, 0, 0.1084], ["Br", "4i", 0.3532, 0, 0.4542]], "relaxed_in": "r²SCAN+rVV10", "starting_structure": "a calculated one from the Alexandria database"}, "ground_state": {"method": "r²SCAN+rVV10", "program": "our DFT code", "energy_above_hull_meV_per_atom": 65, "magnetic_order": "ferromagnetic", "kind_of_order_is_decided_in_this_method": false}, "notes_on_the_results": {"notes": ["Part of Ce 5d lies far down, among the s bands, which pull its lower mark down to −11.7 eV, and can pull its centre too, which comes out at −5.17 eV, so neither is given as a value.", "The remaining notes are on the crystal's structure and ground state.", "The magnetic order is undecided, since the lowest states are too close to rank with confidence.", "A distortion to a lower symmetry shifts atoms by up to 0.07 Å, which is averaged out in the structure that is given."]}, "run_times": {"this_property": ["Our DFT code, r²SCAN+rVV10 single point with density of states (36 atoms, 36 k-points, 175-point k-mesh for the density of states, spin-polarised): 24 min on 32 vCPUs (Intel Xeon)."]}}